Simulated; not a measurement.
{"formula": "La2Pt3AgGa4", "space_group": "P-4m2", "property": "relaxed structure and formation energy", "method": {"name": "r²SCAN", "program": "dft", "known_error": "On alloys and other crystals with few anions or none in our tests, it missed measured formation enthalpies by 0.05 eV per atom and volumes by 1.5% on average. Its competing phases and elements may have used any of our builds. Put on one zero, their energies agreed within 0.13 meV per atom in nine of ten, but about one magnetic run in fifty ended in another state."}, "notes": ["A learned potential took the relaxation's first steps, and DFT finished it. No distortion of lower symmetry was looked for, except any that an order of spins or orbitals brings, so the crystal may be unstable against one.", "The values with spin–orbit coupling rest on a further run, with no atom moved. All the others leave it out.", "The hull is built from a list of measured and predicted phases of these elements, in the same method. Most of those were relaxed by a learned potential and then loosely by DFT, which in a few left the potential's cell as it was.", "In our tests the cohesive energies of 22 transition metals missed by 0.4 eV per atom on average, and a compound carries its elements' errors in proportion.", "The states at the Fermi level are averaged over about 0.1 eV.", "A label such as Pt1 counts that element's sites, in the structure's order.", "The formation energy is relative to double hcp La, fcc Pt, fcc Ag and α-Ga.", "Our list of phases has no other structure of this formula, so none was compared."], "values": {"formation_energy_eV_per_atom": -0.934, "energy_above_hull_meV_per_atom": 18, "cohesive_energy_eV_per_atom": 4.85, "band_gap_eV": 0.0, "states_at_fermi_level_per_eV_per_atom": 0.59, "unenhanced_sommerfeld_coefficient_mJ_per_K2_per_mol_of_atoms": 1.39, "density_g_per_cm3": 10.44, "volume_Å3_per_atom": 19.88, "magnetic_order": "none", "formation_energy_with_spin_orbit_eV_per_atom": -0.924, "band_gap_with_spin_orbit_eV": 0.0, "states_at_fermi_level_with_spin_orbit_per_eV_per_atom": 0.6, "dimensions_of_bonding": 3, "is_polar": false, "nearest_neighbours_Å": {"Pt–Ga": 2.49, "Ag–Ga": 2.58, "La–Pt": 3.31}, "neighbours": {"La": "6 Pt (4 at 3.31 and 2 at 3.46 Å), 8 Ga (4 at 3.33 and 4 at 3.36 Å) and 2 Ag at 3.46 Å", "Pt1": "4 Ga at 2.58 Å, 4 Ag at 3.09 Å and 4 La at 3.46 Å [distorted cuboctahedron]", "Pt2": "5 Ga (1 at 2.49 and 4 at 2.56 Å) and 4 La at 3.31 Å", "Ag": "4 Ga at 2.58 Å, 4 Pt at 3.09 Å and 4 La at 3.46 Å [distorted cuboctahedron]", "Ga1 and Ga2": "4 Pt at 2.56 Å, 4 Ga at 3.09 Å and 4 La at 3.33 Å", "Ga3": "3 Pt (1 at 2.49 and 2 at 2.58 Å), 2 Ag at 2.58 Å and 4 La at 3.36 Å"}, "lowest_mixture_of_other_formulas": [{"formula": "La2Pt3Ga5", "space_group": "Ibam", "share_of_atoms": 0.5, "formation_energy_eV_per_atom": -1.019, "structure_is_from": "Alexandria"}, {"formula": "La3Pt4Ga4", "space_group": "Immm", "share_of_atoms": 0.275, "formation_energy_eV_per_atom": -1.119, "structure_is_by_analogy": true}, {"formula": "LaPt2Ga2", "space_group": "P4/nmm", "share_of_atoms": 0.125, "formation_energy_eV_per_atom": -1.074, "structure_is_by_analogy": true}, {"formula": "Ag", "share_of_atoms": 0.1}], "energy_above_that_mixture_meV_per_atom": 18}, "structure": {"cell": {"a": 4.373, "c": 10.4}, "sites": [["La", "2g", 0, 0.5, 0.2584], ["Pt", "1a", 0, 0, 0], ["Pt", "2g", 0, 0.5, 0.6286], ["Ag", "1b", 0.5, 0.5, 0], ["Ga", "1c", 0.5, 0.5, 0.5], ["Ga", "1d", 0, 0, 0.5], ["Ga", "2g", 0, 0.5, 0.8677]], "relaxed_in": "r²SCAN", "before_relaxation": {"source": "a calculated one from the Alexandria database", "space_group": "P-4m2", "cell": {"a": 4.369, "c": 10.612}, "sites": [["La", "2g", 0, 0.5, 0.2607], ["Pt", "1a", 0, 0, 0], ["Pt", "2g", 0, 0.5, 0.6297], ["Ag", "1b", 0.5, 0.5, 0], ["Ga", "1c", 0.5, 0.5, 0.5], ["Ga", "1d", 0, 0, 0.5], ["Ga", "2g", 0, 0.5, 0.8664]]}}, "notes_on_the_results": {"notes": ["No lower state came from starting with parallel or opposed spins."]}, "run_times": {"relaxation_and_ground_state": ["The learned potential PET-MAD, first guess at the structure, which DFT may not use (10 atoms): 15 s on 4 vCPUs (AMD EPYC).", "r²SCAN single point, 8 runs (10 atoms): from 12 s (196 k-points, light settings) to 35 s (192 k-points, spin-polarised, light settings) on 4 vCPUs (AMD EPYC), summing to 2.9 min.", "r²SCAN single point, 4 runs (20 atoms, spin-polarised, light settings): from 19 s (98 k-points) to 32 s (96 k-points) on 16 vCPUs (AMD EPYC), summing to 97 s.", "r²SCAN relaxation, 2 runs (10 atoms, 5 steps): 12 s (196 k-points) and 20 s (432 k-points) on 16 vCPUs (AMD EPYC).", "r²SCAN single point with band energies (10 atoms, 256 k-points, bands at 115 k-points): 13 s on 16 vCPUs (AMD EPYC).", "r²SCAN single point with density of states (10 atoms, 147 k-points, 1,176-point k-mesh for the density of states): 16 s on 16 vCPUs (AMD EPYC).", "r²SCAN+SOC single point with density of states (10 atoms, 147 k-points, 1,176-point k-mesh for the density of states): 35 s on 16 vCPUs (AMD EPYC).", "Together these used 64 vCPU-minutes."]}}